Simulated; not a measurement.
{"formula": "C9H7NO4Zn", "space_group": "C2/c", "property": "Bader charges", "method": {"name": "r²SCAN+rVV10, with Bader's analysis of the density", "program": "our DFT code", "known_error": "In our tests on over 100 crystals, our DFT code's and VASP's mean charges of an element differed by 0.01 e in the median, and by about 0.3 e at most, in perchlorates, where our DFT code's match a calculation with all the electrons."}, "notes": ["Sites are numbered by element in the order of the structure's list, and are given only where an element's atoms differ by 0.05 e or more.", "A Bader charge is not an oxidation state: in a salt it's usually smaller, and in an alloy it also counts how the atoms share the space.", "Our own script averages the atoms' charges, and gives any maximum of the density on a bond between two like atoms of a non-metal or metalloid to those atoms.", "The remaining notes are on the crystal's structure and ground state.", "The gap in r²SCAN+rVV10 is typically 20 to 30% too narrow, by our tests."], "values": {"mean_charges_e": {"N": -1.33, "H": 0.06, "Zn": 1.39, "C": 0.5, "O": -1.26}, "charges_of_unlike_sites_e": {"H1": 0.11, "H2": 0.05, "H3": 0.06, "H4": 0.06, "C1": 0.0, "C2": 0.54, "C3": -0.01, "C4": 1.76, "C5": -0.03}, "mean_basin_volumes_Å3": {"N": 11.7, "H": 5.9, "Zn": 9.6, "C": 8.2, "O": 14.6}}, "structure": {"cell": {"a": 8.498, "b": 13.953, "c": 7.169, "beta": 112.53}, "sites": [["N", "4e", 0, 0.2316, 0.25], ["H", "4e", 0, 0.5061, 0.25], ["H", "8f", 0.1311, 0.2361, 0.8008], ["H", "8f", 0.1512, 0.3185, 0.6243], ["H", "8f", 0.2265, 0.165, 0.118], ["Zn", "4e", 0, 0.0846, 0.25], ["C", "4e", 0, 0.4284, 0.25], ["C", "8f", 0.1385, 0.2787, 0.2503], ["C", "8f", 0.1448, 0.3789, 0.2606], ["C", "8f", 0.1943, 0.0663, 0.7025], ["C", "8f", 0.2208, 0.2805, 0.7653], ["O", "8f", 0.0584, 0.097, 0.5719], ["O", "8f", 0.2093, 0.01, 0.304]], "relaxed_in": "r²SCAN+rVV10", "starting_structure": "a measured one from the Crystallography Open Database"}, "ground_state": {"method": "r²SCAN+rVV10", "program": "our DFT code", "energy_above_hull_meV_per_atom": 161, "magnetic_order": "none"}, "run_times": {"this_property": ["Our DFT code, r²SCAN+rVV10 single point with Bader charges (44 atoms, 120 k-points): 25 s on 16 vCPUs (AMD EPYC)."]}}